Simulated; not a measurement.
{"formula": "BaF2", "space_group": "Fm-3m", "property": "point defect", "of": {"defect": "F vacancy"}, "method": {"name": "DD-RSH-CAM supercell at one k-point, with the atoms held where r²SCAN left them after a search in PBEsol, and corrected for its size", "program": "VASP 6.6.1, with our DFT code for the band gap and the permittivities, and pydefect 0.10.1 for the correction", "known_error": "Seven anion vacancies' levels were 0.2 eV from measured ones on average."}, "notes": ["Charges from +1 to −1 were calculated, in a supercell of 48 atoms whose images lie 10.7 Å apart. There, at one mean-value k-point, away from Γ, VASP relaxed six defect structures with PBEsol, and then, with r²SCAN, the best at each charge that the defect held. A relaxation stops, often at its first step in the second functional, once it is predicted to gain under 4 meV more in the first or 8 meV in the second, and that gain is counted. One that runs out of steps may have up to 50 meV left. The size correction (after Kumagai and Oba) uses a static permittivity of 7.7.", "In our tests on seven alkali halides, DD-RSH-CAM's gap was within 0.45 eV of the measured one in five, and 0.8 and 1.3 eV too wide in the two fluorides. So this gap may be too wide, and levels may lie nearer one edge or both than is given.", "The remaining notes are on the crystal's structure and ground state.", "The gap of a halide in r²SCAN is typically 25 to 35% too narrow, by our tests."], "values": {"host_band_gap_eV": 12.46, "stable_charges": [1, 0, -1], "transition_levels": [{"charges": "+1/0", "above_valence_band_eV": 9.74, "below_conduction_band_eV": 2.72}, {"charges": "0/-1", "above_valence_band_eV": 11.22, "below_conduction_band_eV": 1.24}]}, "structure": {"cell": {"a": 6.194}, "sites": [["Ba", "4a", 0, 0, 0], ["F", "8c", 0.25, 0.25, 0.25]], "relaxed_in": "r²SCAN", "starting_structure": "a measured one from the Crystallography Open Database"}, "ground_state": {"method": "r²SCAN", "program": "our DFT code", "energy_above_hull_meV_per_atom": 0, "magnetic_order": "none"}, "notes_on_the_results": {"notes": ["VASP then ran DD-RSH-CAM on three of the defect's structures and on the perfect cell, with the atoms held. Those are the states that were stable in r²SCAN or might become so, and the hybrid hasn't tested any other charge. The valence-band top is the perfect cell's highest level, moved by r²SCAN's step from its k-point to the true top, and the gap of 12.5 eV is DD-RSH-CAM's by our DFT code. DD-RSH-CAM's share of exact exchange falls from 100% at short range to 44% at long range, which is the inverse of the crystal's electronic permittivity, and is half way between at 0.3 Å.", "As the Fermi level rises through the gap, the defect's charge goes from +1 to 0, then −1. (+1/0) lies 9.74 eV above the valence-band top and 2.72 eV below the conduction-band bottom. (0/−1) lies 11.22 eV above the valence-band top and 1.24 eV below the conduction-band bottom.", "Counting from the valence-band top, the study from r²SCAN's energies, in HSE06's gap of 8.8 eV, has (+1/0) at 6.89 eV; (0/−1) at 8.34 eV. That puts (+1/0) 1.88 eV and (0/−1) 0.42 eV below HSE06's conduction-band bottom.", "At a charge of +1, its 4 nearest Ba (at first 2.68 Å away) move about 0.2 Å outwards, and its 6 nearest F (at first 3.10 Å away) move about 0.2 Å inwards. At a charge of 0, with one unpaired electron and 85% of the atoms' spin on four Ba, its 4 nearest Ba (at first 2.68 Å away) move by under 0.05 Å on average, and its 6 nearest F (at first 3.10 Å away) move by under 0.05 Å on average. At a charge of −1, its 4 nearest Ba (at first 2.68 Å away) move about 0.05 Å inwards, and its 6 nearest F (at first 3.10 Å away) move about 0.05 Å outwards."]}, "run_times": {"this_property": ["Our DFT code, r²SCAN DFPT permittivity and Born charges with their ground state (3 atoms, 6×6×6 k-mesh, further k-points of its own for the field's response): 5 s on 4 vCPUs (AMD EPYC).", "Our DFT code, RPA@r²SCAN dielectric matrix at one q-point with its ground state (3 atoms, 2×2×2 k-mesh, 533 empty bands, 150 eV screening cutoff): 3 s on 4 vCPUs (AMD EPYC).", "Our DFT code, DD-RSH-CAM single point (3 atoms, 5×5×5 k-mesh): 5 s on 16 vCPUs (AMD EPYC).", "Our DFT code, DD-RSH-CAM's screened stand-in single point with band energies (3 atoms, 5×5×5 k-mesh, bands at 2 k-points): 11 s on 16 vCPUs (AMD EPYC).", "Our DFT code, r²SCAN single point (3 atoms, 6×6×6 k-mesh): 4 s on 4 vCPUs (AMD EPYC).", "Our DFT code, HSE06 single point with band energies (3 atoms, 5×5×5 k-mesh, bands at 2 k-points): 8 s on 16 vCPUs (AMD EPYC).", "Our DFT code, r²SCAN single point with band energies (3 atoms, 7×7×7 k-mesh, bands at 4 k-points): 4 s on 4 vCPUs (AMD EPYC).", "Our DFT code, r²SCAN DFPT Γ-point phonons, permittivity and Born charges with their ground state (3 atoms, 6×6×6 k-mesh, further k-points of its own for the field's response): 9 s on 4 vCPUs (AMD EPYC).", "pydefect, finite-size charge corrections, 7 runs: 2 to 3 s each on 4 vCPUs (AMD EPYC), summing to 18 s.", "Its runs, timed or not, include those on the perfect crystal, and the semilocal search for the defect's structures."]}}